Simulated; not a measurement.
{"formula": "DySBr", "space_group": "Pmmn", "property": "phonon spectrum", "method": {"name": "harmonic phonons by finite displacements in r²SCAN+rVV10", "program": "Our DFT code for the forces and phonopy 4.13 for the interpolation, with our own scripts for the force constants and sums", "known_error": "In our tests of r²SCAN on insulators without moments, the highest optical frequency at Γ, without any longitudinal shift, was typically 1.3% from the measured one (91 crystals) and the entropy at 298 K 1.2% (62), with nine in ten within about 6 and 4%, but one soft polar mode was 30% too low."}, "notes": ["The force constants are from frozen waves at 15 distinct wavevectors, on a superlattice that is at least 16 Å across.", "The LO–TO splitting is from Born charges and ε∞ found by perturbation theory in our DFT code with r²SCAN.", "The optical frequencies at Γ are without the shift of the longitudinal modes.", "The sums over the modes are given whether or not the crystal survives to each temperature, and leave out anharmonicity and thermal expansion.", "The sums also lack the part of the 4f electrons that are held in the core.", "An instability between the calculated wavevectors could be missed, as could a weak one to a uniform strain.", "The Debye temperature is that of a Debye spectrum with the same mean frequency, and can lie far from the usual one, which rests on the sound waves.", "The dispersion's lines are in the reciprocal axes of the conventional cell, and run from Γ up to the wave that doubles the primitive cell. A point with * is interpolated, which is least sure for the lowest branches, and can make a real mode imaginary. At ζ = 0 the longitudinal modes have their shift for that direction.", "Wavevectors q are in the reciprocal axes of the conventional cell.", "Our tests of these vibrations against measurement had no crystal with a partly filled 4f shell in the core.", "The remaining notes are on the crystal's structure and ground state.", "Dy is calculated as trivalent, with its 4f electrons held in the core, so their moment and levels are left out. Its PAW file is pslibrary's, regenerated with an added f projector that was set by agreement with VASP.", "The gap in r²SCAN+rVV10 is usually too narrow, but the 4f levels that are left out, above all Pr's and Tb's, can really lie inside a wide gap, and make the real one narrower still."], "structure": {"origin_choice": 2, "cell": {"a": 4.049, "b": 5.351, "c": 7.995}, "sites": [["Dy", "2a", 0.25, 0.25, 0.1414], ["S", "2b", 0.25, 0.75, 0.0886], ["Br", "2b", 0.25, 0.75, 0.6163]], "relaxed_in": "r²SCAN+rVV10", "starting_structure": "a calculated one from the Materials Project"}, "values": {"has_imaginary_modes": false, "highest_frequency_cm-1": 346, "optical_frequencies_at_gamma_cm-1": [45, 64, 70, 76, 87, 127, 136, 163, 189, 192, 224, 225, 244, 251, 312], "highest_longitudinal_frequency_at_gamma_cm-1": 346, "frequencies_at_zone_boundary_cm-1": {"q = (0, 0, 1/2)": [21, 24, 26, 39, 59, 70, 73, 87, 130, 134, 182, 185, 192, 225, 225, 244, 276, 312], "q = (0, 1/2, 1/2)": [35, 35, 52, 52, 65, 65, 129, 129, 132, 132, 178, 178, 211, 211, 231, 231, 337, 337], "q = (1/2, 1/2, 1/2)": [48, 48, 68, 68, 94, 94, 138, 138, 146, 146, 169, 169, 218, 218, 221, 221, 327, 327], "q = (0, 1/2, 0)": [50, 50, 52, 52, 54, 54, 132, 132, 132, 132, 177, 177, 211, 211, 227, 227, 338, 338], "q = (1/2, 1/2, 0)": [54, 54, 65, 65, 93, 93, 136, 136, 146, 146, 170, 170, 220, 220, 221, 221, 327, 327], "q = (1/2, 0, 0)": [55, 55, 56, 56, 69, 69, 108, 108, 145, 145, 162, 162, 226, 226, 247, 247, 280, 280], "q = (1/2, 0, 1/2)": [55, 55, 56, 56, 69, 69, 106, 106, 145, 145, 165, 165, 224, 224, 246, 246, 280, 280]}, "dispersion_cm-1": {"(ζ, 0, 0)": {"ζ = 0": [0, 0, 0, 45, 64, 69, 76, 87, 136, 146, 163, 189, 224, 225, 244, 251, 267, 312], "ζ = 1/8*": [17, 22, 41, 46, 68, 73, 74, 86, 139, 148, 162, 183, 224, 230, 246, 246, 264, 310], "ζ = 1/4*": [32, 41, 49, 65, 67, 77, 82, 90, 145, 150, 160, 171, 224, 236, 239, 254, 258, 303], "ζ = 3/8*": [45, 51, 59, 61, 62, 77, 100, 103, 146, 148, 162, 162, 225, 228, 245, 251, 266, 293], "ζ = 1/2": [55, 55, 56, 56, 69, 69, 108, 108, 145, 145, 162, 162, 226, 226, 247, 247, 280, 280]}, "(0, ζ, 0)": {"ζ = 0": [0, 0, 0, 52, 64, 69, 76, 87, 127, 136, 163, 189, 192, 224, 225, 251, 312, 346], "ζ = 1/8*": [12, 17, 32, 57, 64, 68, 80, 96, 128, 136, 164, 187, 194, 224, 224, 246, 317, 345], "ζ = 1/4": [25, 31, 43, 62, 62, 65, 100, 114, 129, 135, 167, 184, 199, 221, 225, 237, 326, 344], "ζ = 3/8*": [39, 43, 49, 58, 58, 60, 122, 129, 130, 134, 172, 181, 205, 216, 226, 230, 333, 342], "ζ = 1/2": [50, 50, 52, 52, 54, 54, 132, 132, 132, 132, 177, 177, 211, 211, 227, 227, 338, 338]}, "(0, 0, ζ)": {"ζ = 0": [0, 0, 0, 45, 64, 69, 76, 87, 127, 136, 178, 189, 192, 224, 225, 244, 276, 312], "ζ = 1/8*": [7, 7, 10, 44, 64, 70, 76, 87, 128, 136, 178, 188, 192, 224, 225, 244, 276, 312], "ζ = 1/4*": [14, 15, 18, 43, 62, 70, 75, 87, 128, 135, 179, 187, 192, 225, 225, 244, 276, 312], "ζ = 3/8*": [19, 22, 24, 40, 60, 70, 73, 87, 129, 135, 181, 186, 192, 225, 225, 244, 276, 312], "ζ = 1/2": [21, 24, 26, 39, 59, 70, 73, 87, 130, 134, 182, 185, 192, 225, 225, 244, 276, 312]}}, "density_of_states": {"bin_width_cm-1": 20, "percent_of_modes": [1, 4, 14, 11, 7, 4, 7, 9, 10, 1, 7, 13, 2, 1, 1, 3, 5, 0]}, "mean_frequency_cm-1": 151, "mean_frequency_by_element_cm-1": {"Dy": 108, "S": 242, "Br": 104}, "debye_temperature_of_the_mean_frequency_K": 290, "widest_gap_cm-1": 0, "zero_point_energy_meV_per_atom": 28.1, "vibrational_free_energy_meV_per_atom": {"50 K": 27, "100 K": 21, "200 K": -3, "298 K": -37, "600 K": -187, "1000 K": -445}, "vibrational_entropy_J_per_K_mol_atoms": {"50 K": 6.4, "100 K": 15.6, "200 K": 29.3, "298 K": 38.4, "600 K": 55.3, "1000 K": 68.0}, "isochoric_heat_capacity_J_per_K_mol_atoms": {"50 K": 9.5, "100 K": 16.9, "200 K": 22.1, "298 K": 23.6, "600 K": 24.6, "1000 K": 24.8}, "isochoric_specific_heat_at_298_K_J_per_g_K": 0.258, "mean_on_site_force_constant_N_per_m": {"Dy": 143, "S": 119, "Br": 64}, "rms_displacement_along_one_axis_at_298_K_Å": {"Dy": 0.107, "S": 0.107, "Br": 0.147}, "rms_displacement_along_one_axis_at_0_K_Å": {"Dy": 0.037, "S": 0.051, "Br": 0.053}, "rms_displacement_by_axis_at_298_K_Å": {"Dy": {"a": 0.091, "b": 0.088, "c": 0.134}, "S": {"a": 0.102, "b": 0.08, "c": 0.133}, "Br": {"a": 0.117, "b": 0.189, "c": 0.124}}}, "ground_state": {"method": "r²SCAN+rVV10", "program": "our DFT code", "energy_above_hull_meV_per_atom": 0, "magnetic_order_without_4f_moments": "none"}, "notes_on_the_results": {"notes": ["The zone's boundary is listed only where a wave doubles the cell. The softest mode there has 82% of its kinetic energy on Dy and 15% on S, and moves the atoms mostly along b.", "The spectrum has no gap wider than 6 cm⁻¹."]}, "run_times": {"this_property": ["Our DFT code, r²SCAN+rVV10 single point, 7 runs (6 atoms, 128 k-points): 15 to 27 s each on 4 vCPUs (AMD EPYC), summing to 2.4 min.", "Our DFT code, r²SCAN+rVV10 single point, 53 runs: from 8 s (12 atoms, 64 k-points) to 35 s (24 atoms, 32 k-points) on 16 vCPUs (AMD EPYC), summing to 15 min.", "Our DFT code, r²SCAN DFPT permittivity and Born charges with their ground state (6 atoms, 48 k-points, 192-point k-mesh for the field's response in a reduced basis, 576-point k-mesh for the sum of the electric susceptibility): 88 s on 4 vCPUs (AMD EPYC).", "phonopy, phonon spectrum and thermal properties from given force constants (6 atoms): 2 s on 4 vCPUs (AMD EPYC).", "phonopy, phonon density of states from given force constants (6 atoms): 2 s on 4 vCPUs (AMD EPYC).", "phonopy, phonon dispersion from given force constants (6 atoms): 2 s on 4 vCPUs (AMD EPYC).", "Together these used 4.4 vCPU-hours."]}}